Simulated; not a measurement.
{"formula": "NiCu", "space_group": "R-3m", "property": "magnetic moments under pressure", "method": {"name": "r²SCAN, from cells of slightly less and more volume with the shape and atoms relaxed, at 0 K", "program": "dft", "known_error": "In our tests of r²SCAN on three strongly magnetic metals, the net moment's fall with pressure was within 12% of the measured one in two of them, but three times too small in YFe₂, and in 29 crystals whose d ln m/d ln V was 1 or more, another meta-GGA found no magnetic order in half, and typically differed by a factor of two in the rest."}, "notes": ["The remaining notes are on the crystal's structure and ground state.", "r²SCAN can give a metal moments that are too large, or that the real one lacks, and can choose the wrong order."], "caution": "Some of these results are doubtful; see the notes after them.", "structure": {"cell": {"a": 2.488, "c": 24.491}, "sites": [["Ni", "6c", 0, 0, 0.1265], ["Cu", "6c", 0, 0, 0.376]], "relaxed_in": "r²SCAN", "starting_structure": "a calculated one from the Alexandria database"}, "values": {"log_moment_slope_with_log_volume": 1.36, "hydrostatic_bulk_modulus_GPa": 186}, "ground_state": {"method": "r²SCAN", "program": "dft", "energy_above_hull_meV_per_atom": 30, "magnetic_order": "antiferromagnetic", "kind_of_order_is_decided_in_this_method": false}, "notes_on_the_results": {"notes": ["With 2% less and more volume (steps of 0.02 in ln V), and the shape and atoms relaxed, in the same magnetic order, the pressure changes by +3.90 and −3.54 GPa, which is a bulk modulus of 186 GPa. Each 1% of volume changes a by 0.34% and c by 0.33%.", "The integral of the spin density's size, which is 0.41 μB per atom, changes by −2.84% when squeezed and by +2.59% when stretched, so d ln m/d ln V is 1.36.", "Its elastic constants didn't settle whether the structure is mechanically stable, and these results are for it with its symmetry kept.", "The remaining notes are on the crystal's structure and ground state.", "The magnetic order is undecided, since the lowest states are too close to rank with confidence."]}, "run_times": {"this_property": ["r²SCAN relaxation in a fixed cell, 5 runs (8 atoms, 1,024 k-points, spin-polarised): from 12 s (1 step) to 22 s (4 steps) on 16 vCPUs (AMD EPYC), summing to 86 s."]}}